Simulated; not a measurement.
{"formula": "K2Li2ThO4", "space_group": "C2/m", "property": "relaxed structure and formation energy", "method": {"name": "r²SCAN", "program": "our DFT code", "known_error": "On oxides and halides in our tests, it missed measured formation enthalpies by 0.07 eV per atom and volumes by 1% on average. Its competing phases and elements may have used any of our builds. Put on one zero, their energies agreed within 0.13 meV per atom in nine of ten, but about one magnetic run in fifty ended in another state."}, "notes": ["DFT took every step of the relaxation. No distortion of lower symmetry was looked for, except any that an order of spins or orbitals brings, so the crystal may be unstable against one.", "The values with spin–orbit coupling rest on a further run, with no atom moved. All the others leave it out. In our tests on ThN and ThTe, the coupling raised the formation energy by 0.01 eV per atom in our DFT code, but by 0.06 and 0.03 in VASP.", "The hull is built from a list of measured and predicted phases of these elements, in the same method. Most of those were relaxed by a learned potential and then loosely by DFT, which in a few left the potential's cell as it was.", "In our tests the cohesive energies of Th to Cm missed by up to 1 eV per atom.", "A label such as O1 counts that element's sites, in the structure's order.", "The formation energy is relative to bcc K, bcc Li, fcc Th and O₂ molecules.", "Our list of phases has no other structure of this formula, so none was compared.", "Thorium has no stable isotope, so this crystal is radioactive.", "The gap in r²SCAN is typically 20 to 30% too narrow, by our tests.", "With spin–orbit coupling a gap in r²SCAN is usually too narrow, so it needn't be nearer the real one than the gap without."], "caution": "Some of these results are doubtful; see the notes after them.", "structure": {"cell": {"a": 12.683, "b": 3.586, "c": 6.644, "beta": 114.43}, "sites": [["K", "4i", 0.141, 0, 0.5798], ["Li", "4i", 0.3167, 0, 0.0248], ["Th", "2a", 0, 0, 0], ["O", "4i", 0.1985, 0, 0.132], ["O", "4i", 0.4857, 0, 0.216]], "relaxed_in": "r²SCAN", "before_relaxation": {"source": "a calculated one from the Alexandria database", "space_group": "C2/m", "cell": {"a": 12.846, "b": 3.62, "c": 6.85, "beta": 116.04}, "sites": [["K", "4i", 0.143, 0, 0.5809], ["Li", "4i", 0.3188, 0, 0.028], ["Th", "2a", 0, 0, 0], ["O", "4i", 0.1988, 0, 0.1292], ["O", "4i", 0.4912, 0, 0.2141]]}}, "values": {"formation_energy_eV_per_atom": -2.486, "energy_above_hull_meV_per_atom": 49, "cohesive_energy_eV_per_atom": 4.95, "band_gap_eV": 4.23, "gap_is_direct": false, "least_direct_gap_eV": 4.39, "density_g_per_cm3": 4.68, "volume_Å3_per_atom": 15.29, "magnetic_order": "none", "formation_energy_with_spin_orbit_eV_per_atom": -2.488, "band_gap_with_spin_orbit_eV": 4.0, "least_direct_gap_with_spin_orbit_eV": 4.29, "dimensions_of_bonding": 3, "is_polar": false, "nearest_neighbours_Å": {"Li–O": 1.91, "Th–O": 2.3, "K–O": 2.79}, "neighbours": {"K": "8 O at 2.79 to 3.43 Å, 3 Li (1 at 2.87 and 2 at 3.04 Å) and 1 K at 3.28 Å", "Li": "4 O (1 at 1.91, 1 at 1.99 and 2 at 2.04 Å) [LiO₄ tetrahedron, angles 100 to 125°]", "Th": "6 O (2 at 2.30 and 4 at 2.35 Å) [ThO₆ octahedron, angles 81 to 99°]", "O1": "3 Li (1 at 1.91 and 2 at 2.04 Å), 1 Th at 2.30 Å and 4 K (2 at 2.79, 1 at 3.34 and 1 at 3.43 Å)", "O2": "1 Li at 1.99 Å, 2 Th at 2.35 Å and 4 K (2 at 3.00 and 2 at 3.07 Å)"}, "shortest_distances_of_other_pairs_Å": {"Li–Li": 2.39, "Li–Th": 2.99, "K–Th": 3.51, "Th–Th": 3.59}, "lowest_mixture_of_other_formulas": [{"formula": "K2ThO3", "space_group": "C2/c", "share_of_atoms": 0.667, "formation_energy_eV_per_atom": -2.812, "structure_is_from": "the Materials Project"}, {"formula": "Li2O", "space_group": "Fm-3m", "share_of_atoms": 0.333, "formation_energy_eV_per_atom": -1.982, "structure_is_from": "the Materials Project"}], "energy_above_that_mixture_meV_per_atom": 49, "lower_form_from_a_second_start": {"space_group": "C2/m", "cell": {"a": 12.965, "b": 3.634, "c": 8.734, "beta": 135.81}, "sites": [["K", "4i", 0.1474, 0, 0.5465], ["Li", "4i", 0.3319, 0, 0.0478], ["Th", "2a", 0, 0, 0], ["O", "4i", 0.2252, 0, 0.1224], ["O", "4i", 0.5546, 0, 0.2212]]}}, "notes_on_the_results": {"notes": ["Through its 4 O, Li shares edges with 2 Li and 2 Th, and corners with 2 Li (Li–O–Li 123°) and 1 Th. Through its 6 O, Th shares edges with 4 Li and 2 Th, and corners with 2 Li. That count leaves out K.", "Started from a learned potential's guess instead, DFT relaxes the crystal into another form, with space group C2/m and 15.94 Å³ per atom, which is 6 meV per atom lower, and which the energy above the hull doesn't count.", "Neighbours in that form: K has 5 O (2 at 2.75, 1 at 2.79 and 2 at 2.81 Å). Li has 4 O (1 at 1.90, 1 at 2.09 and 2 at 2.12 Å) [LiO₄, with angles of 97, 105, 118 and 136°]. Th has 6 O (2 at 2.28 and 4 at 2.36 Å) [ThO₆ octahedron, angles 79 to 101°]. O1 has 3 Li (1 at 1.90 and 2 at 2.12 Å), 1 Th at 2.28 Å and 2 K at 2.75 Å. O2 has 1 Li at 2.09 Å, 2 Th at 2.36 Å and 3 K (1 at 2.79 and 2 at 2.81 Å). The shortest Li–Li distance is 2.44 Å, Li–Th 3.09 Å, K–Li 3.14 Å, K–K 3.29 Å, Th–Th 3.63 Å and K–Th 3.65 Å.", "The other values and the later notes are of the crystal, and not of that form.", "No moments survive from a start with parallel spins.", "The band gap is indirect, from the zone-boundary point k = (0.5, 0.5, −0.5) to Γ. The least direct gap lies at Γ. Here k is in the reciprocal axes of the conventional cell."]}, "run_times": {"relaxation_and_ground_state": ["The learned potential PET-MAD, first guess at the structure, which DFT may not use (9 atoms): 14 s on 4 vCPUs (AMD EPYC).", "Our DFT code, r²SCAN single point, 5 runs (9 atoms): from 6 s (48 k-points) to 18 s (324 k-points) on 4 vCPUs (Intel Xeon), summing to 60 s.", "Our DFT code, r²SCAN relaxation, 4 runs (9 atoms): from 12 s (81 k-points, 2 steps) to 27 s (81 k-points, 9 steps) on 4 vCPUs (Intel Xeon), summing to 69 s.", "Our DFT code, r²SCAN single point with band energies, 2 runs (9 atoms, 80 k-points): 13 s (bands at 12 k-points) and 15 s (bands at 142 k-points) on 4 vCPUs (Intel Xeon).", "Our DFT code, r²SCAN+SOC single point with band energies, 2 runs (9 atoms, 48 k-points): 7 s (with a search for the band edges over many further k-points) and 8 s (bands at 12 k-points) on 16 vCPUs (Intel Xeon).", "Together these used 15 vCPU-minutes."]}}